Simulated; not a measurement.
{"formula": "C16H14N2O10", "space_group": "P-1", "property": "effective masses", "method": {"name": "r²SCAN+rVV10 without spin–orbit coupling or phonons, as the bare bands' conductivity masses, averaged over each edge's carriers at 300 K", "program": "The DFT code and BoltzTraP2 26.3.1"}, "notes": ["A carrier's mass is the harmonic mean over directions.", "The distance to the next band is the least at one k-point, among the states within 0.1 eV of the edge.", "A density-of-states mass gives the effective density of states at 300 K, and can lie under the conductivity mass where a band isn't parabolic.", "Values are capped at 50 mₑ. A heavier mass is only rough, and the interpolation's noise can make it far too light.", "Coordinates of k are in the reciprocal axes of the conventional cell.", "The remaining notes are on the crystal's structure and ground state.", "In a crystal of molecules, the gap in r²SCAN+rVV10 was typically 35 to 45% narrower than by G₀W₀ in our tests."], "caution": "Some of these results are doubtful; see the notes after them.", "structure": {"cell": {"a": 6.423, "b": 7.865, "c": 8.392, "alpha": 91.57, "beta": 104.65, "gamma": 105.62}, "sites": [["C", "2i", 0.0296, 0.2143, 0.3523], ["C", "2i", 0.072, 0.7434, 0.3483], ["C", "2i", 0.1295, 0.362, 0.629], ["C", "2i", 0.1403, 0.7312, 0.1913], ["C", "2i", 0.1789, 0.34, 0.4787], ["C", "2i", 0.1722, 0.888, 0.6272], ["C", "2i", 0.224, 0.8653, 0.4772], ["C", "2i", 0.279, 0.498, 0.765], ["H", "2i", 0.0703, 0.1983, 0.2361], ["H", "2i", 0.1959, 0.1735, -0.0242], ["H", "2i", 0.2905, 0.9855, 0.725], ["H", "2i", 0.3333, 0.4216, 0.4592], ["H", "2i", 0.2846, 0.6049, 0.0794], ["H", "2i", 0.2988, 0.0327, 0.0557], ["H", "2i", 0.5298, 0.7071, 0.829], ["O", "2i", 0.0938, 0.8224, 0.0787], ["O", "2i", 0.2628, 0.6229, 0.192], ["O", "2i", 0.2425, 0.4968, 0.9021], ["O", "2i", 0.3415, 0.1528, 0.0241], ["O", "2i", 0.4426, 0.6148, 0.7284], ["N", "2i", 0.4228, 0.9571, 0.4393]], "relaxed_in": "r²SCAN+rVV10", "starting_structure": "a measured one from the Crystallography Open Database"}, "values": {"electron_mass_mₑ": 3.7, "electron_masses_by_direction_mₑ": {"at 6° from [110]": 1.3, "at 6° from [1−10]": 22, "normal to the ab plane": "over 50"}, "electron_density_of_states_mass_mₑ": 8.0, "effective_density_of_conduction_states_at_300_K_per_cm3": 5.7e+20, "conduction_bottom_at": "zone-boundary point k = (0, 0.5, −0.5)", "distance_to_the_next_conduction_band_eV": 0.91, "hole_mass_mₑ": 44, "hole_masses_by_direction_mₑ": {"at 3° from a": 18, "at 6° from the normal to the ab plane": "over 50", "normal to the ac plane": "over 50"}, "hole_density_of_states_mass_mₑ": 18, "effective_density_of_valence_states_at_300_K_per_cm3": 2e+21, "valence_top_at": "zone-boundary point k = (0.5, 0, −0.5)", "distance_to_the_next_valence_band_eV": 0.27}, "ground_state": {"method": "r²SCAN+rVV10", "program": "dft", "energy_above_hull_meV_per_atom": 209, "magnetic_order": "none"}, "notes_on_the_results": {"notes": ["Electrons, whose edge lies at the zone-boundary point k = (0, 0.5, −0.5): 1.32 mₑ at 6° from [110], 22.2 at 6° from [1−10] and 190 normal to the ab plane, with a harmonic mean of 3.70. Their density-of-states mass, with all bands and valleys, is 7.99 mₑ. At the edge's own wavevector, the next band lies 1.18 eV higher. Among the states within 0.1 eV of the edge, that vertical distance falls to about 0.91 eV.", "Holes, whose edge lies at the zone-boundary point k = (0.5, 0, −0.5): 17.9 mₑ at 3° from a, 91 at 6° from the normal to the ab plane and 490 normal to the ac plane, with a harmonic mean of 43.6. Their density-of-states mass, with all bands and valleys, is 18.3 mₑ. At the edge's own wavevector, the next band lies 0.37 eV lower. Among the states within 0.1 eV of the edge, that vertical distance falls to about 0.27 eV.", "HSE06 puts the valence top at Γ, so the holes' masses may differ from these.", "The remaining notes are on the crystal's structure and ground state.", "Its volume ends 9% smaller than in the measured structure from which it began. The calculation leaves out thermal and zero-point expansion."], "on_the_method": {"known_error": "We have no test on crystals of molecules or on bands as narrow as its electrons' and holes', whose masses depend strongly on the functional, and whose real carriers often hop as small polarons."}}, "run_times": {"this_property": ["r²SCAN+rVV10 single point with band energies, 5 runs (42 atoms, 24 k-points): from 15 s (bands at 76 k-points) to 69 s (bands at 320 k-points) on 16 vCPUs (Intel Xeon), summing to 3.5 min.", "BoltzTraP2, band interpolation and Boltzmann transport (42 atoms, 3 bands, 604 irreducible k-points): 4 s on 4 vCPUs (AMD EPYC).", "Together these used 55 vCPU-minutes."]}}